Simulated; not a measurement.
{"formula": "Mg16MoAl12", "space_group": "R3m", "property": "plasma frequency and Fermi velocity", "method": {"name": "r²SCAN", "program": "The DFT code and BoltzTraP2 26.3.1", "known_error": "In our tests on 28 metals, its plasma frequencies missed the measured ones by 13% in the median and were mostly too high, most of all in the magnets Fe and FeSn, at 1.7 and 2.6 times the measured."}, "notes": ["BoltzTraP2 interpolated the bands from 891 irreducible k-points. The sums over the Fermi surface are at 300 K, without spin–orbit coupling. The plasma frequency is Drude's, unscreened. All electrons are taken to have one mean free path λ, which isn't calculated. Correlations that make electrons heavier are left out.", "These are the figures of the magnetic order that is given, and can change much with that order."], "caution": "The crystal's structure or ground state is in some doubt; see the notes after the results.", "values": {"plasma_frequency_eV": 2.52, "rms_fermi_velocity_1e5_m_per_s": 3.68, "resistivity_times_mean_free_path_1e-16_ohm_m2": 32.2, "lowest_plasma_frequency_eV": 2.47, "highest_plasma_frequency_eV": 2.62, "resistivity_times_mean_free_path_along_best_axis_1e-16_ohm_m2": 28.9, "resistivity_times_mean_free_path_along_worst_axis_1e-16_ohm_m2": 34.1, "spin_polarisation_of_current_percent": -11}, "structure": {"cell": {"a": 14.441, "c": 9.273}, "sites": [["Mg", "3a", 0, 0, 0], ["Mg", "9b", 0.0959, 0.9041, 0.4955], ["Mg", "9b", 0.1188, 0.8812, 0.8921], ["Mg", "9b", 0.2017, 0.7983, 0.1218], ["Mg", "18c", 0.0401, 0.3599, 0.3668], ["Mo", "3a", 0, 0, 0.2964], ["Al", "9b", 0.2072, 0.7928, 0.6106], ["Al", "9b", 0.2703, 0.7297, 0.38], ["Al", "18c", 0.0008, 0.1812, 0.1896]], "relaxed_in": "r²SCAN", "starting_structure": "a calculated one from the Alexandria database"}, "ground_state": {"method": "r²SCAN", "program": "dft", "energy_above_hull_meV_per_atom": 77, "magnetic_order": "ferromagnetic"}, "notes_on_the_results": {"notes": ["The plasma frequency is 2.47 eV in the ab plane and 2.62 along c, with a root mean square of 2.52.", "The resistivity times λ is 34.1 × 10⁻¹⁶ Ω m² in the ab plane and 28.9 along c, with a harmonic mean of 32.2.", "The mean plasma frequency is 1.67 eV for the majority spin and 1.88 eV for the minority spin, which add in squares. In these sums the two spins have 0.17 and 0.17 states per eV and atom, with root-mean-square velocities of 3.47 and 3.88 × 10⁵ m/s. With one relaxation time, the current's spin polarisation is 11%, in favour of the minority spin.", "The remaining notes are on the crystal's structure and ground state.", "DFT often gives a metal weak moments that the real one lacks, so this one's may not be real."]}, "run_times": {"this_property": ["r²SCAN single point with band energies, 10 runs (29 atoms, 6×6×6 k-mesh, spin-polarised): from 79 s (bands at 26 k-points) to 5.6 min (bands at 320 k-points) on 16 vCPUs (Intel Xeon), summing to 33 min.", "BoltzTraP2, band interpolation and Boltzmann transport, 5 runs (29 atoms, 23 bands): from 4 s (26 irreducible k-points) to 9 s (891 irreducible k-points) on 4 vCPUs, summing to 30 s.", "Together these used 8.8 vCPU-hours."]}}